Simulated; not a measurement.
{"series": "Ions by the loss of F from MoF₅₋ₙClₙ, in the gas", "what_changes": "the number of F ligands that Cl replaces, n", "about": "These values are gathered from the members' own records, and the series may have further members that aren't given here. A pair of members is compared in the methods that have both. The methods disagree on it if two put it in opposite orders, each by more than any stated margin, and it's otherwise too close to tell if one is within that margin. Signs are counted likewise. A percentage is null where the mean size is within the margin. Agreement between methods doesn't show that they're right.", "quantities": [{"quantity": "the threshold at 0 K of dissociative attachment, with the electron on what is lost, in eV", "methods_and_checks": ["A threshold is the least energy that an electron has to bring for the parts at rest, with no barrier or resonance calculated, and a negative one means that the step gives out energy. Single points in PySCF, in a triple-zeta basis with diffuse functions (quadruple zeta for CCSD(T)), on ωB97X-D3(BJ) structures, with a shared spin–orbit shift and, unless the value is vertical, zero-point energy. A member may never have been made. Each ion has the lowest form that any start reached. Other isomers weren't searched for, and may lie lower. Thresholds of attachment aren't checked against measurements."], "members": [{"member": "e⁻ + MoF5 → MoF4 + F⁻", "ωB97M-V": 0.62, "PBE0-D3(BJ)": 0.7, "r²SCAN-D4": 1.06, "B2GP-PLYP-D3(BJ)": 0.65, "CCSD(T)": 0.67}, {"member": "e⁻ + MoF4Cl → MoF3Cl + F⁻", "ωB97M-V": 0.46, "PBE0-D3(BJ)": 0.55, "r²SCAN-D4": 0.9, "B2GP-PLYP-D3(BJ)": 0.54, "CCSD(T)": 0.54}, {"member": "e⁻ + MoF3Cl2 → MoF2Cl2 + F⁻", "ωB97M-V": 0.26, "PBE0-D3(BJ)": 0.37, "r²SCAN-D4": 0.7, "B2GP-PLYP-D3(BJ)": 0.36, "CCSD(T)": 0.36}, {"member": "e⁻ + MoF2Cl3 → MoFCl3 + F⁻", "ωB97M-V": 0.08, "PBE0-D3(BJ)": 0.21, "r²SCAN-D4": 0.53, "B2GP-PLYP-D3(BJ)": 0.2, "CCSD(T)": 0.18}, {"member": "e⁻ + MoFCl4 → MoCl4 + F⁻", "ωB97M-V": -0.13, "PBE0-D3(BJ)": 0.01, "r²SCAN-D4": 0.29, "B2GP-PLYP-D3(BJ)": 0.02, "CCSD(T)": -0.02}], "agreement": {"margin": 0.05, "all methods": {"on_each_member's_sign": {"agree": 4, "disagree": 1}, "on_each_pair's_order": {"agree": 10, "disagree": 0}}, "PBE0-D3(BJ) against ωB97M-V": {"on_each_member's_sign": {"agree": 4, "disagree": 0, "too_close_to_tell": 1}, "on_each_pair's_order": {"agree": 10, "disagree": 0}, "mean_difference": 0.11, "mean_absolute_difference_as_percent_of_the_mean_size": 35.5, "mean_absolute_difference_in_changes_between_members_as_percent_of_their_mean_size": 8.5}, "r²SCAN-D4 against ωB97M-V": {"on_each_member's_sign": {"agree": 4, "disagree": 1}, "on_each_pair's_order": {"agree": 10, "disagree": 0}, "mean_difference": 0.438, "mean_absolute_difference_as_percent_of_the_mean_size": 141.3, "mean_absolute_difference_in_changes_between_members_as_percent_of_their_mean_size": 3.2}, "B2GP-PLYP-D3(BJ) against ωB97M-V": {"on_each_member's_sign": {"agree": 4, "disagree": 0, "too_close_to_tell": 1}, "on_each_pair's_order": {"agree": 10, "disagree": 0}, "mean_difference": 0.096, "mean_absolute_difference_as_percent_of_the_mean_size": 31.0, "mean_absolute_difference_in_changes_between_members_as_percent_of_their_mean_size": 14.9}, "CCSD(T) against ωB97M-V": {"on_each_member's_sign": {"agree": 4, "disagree": 0, "too_close_to_tell": 1}, "on_each_pair's_order": {"agree": 10, "disagree": 0}, "mean_difference": 0.088, "mean_absolute_difference_as_percent_of_the_mean_size": 28.4, "mean_absolute_difference_in_changes_between_members_as_percent_of_their_mean_size": 7.4}}}, {"quantity": "the threshold at 0 K of dissociative ionisation, in eV", "methods_and_checks": ["A threshold is the least energy that an electron has to bring for the parts at rest, with no barrier or resonance calculated, and a negative one means that the step gives out energy. Single points in PySCF, in a triple-zeta basis with diffuse functions (quadruple zeta for CCSD(T)), on ωB97X-D3(BJ) structures, with a shared spin–orbit shift and, unless the value is vertical, zero-point energy. A member may never have been made. Each ion has the lowest form that any start reached. Other isomers weren't searched for, and may lie lower. The check that follows covers only the members that are marked as within it. On 16 measured thresholds of dissociative ionisation (of halomethanes, three hydrides and three carbonyls), ωB97M-V is off by a mean of 0.25 eV (2.1%), which passes the limit of 3% that was set beforehand, as do its trends."], "members": [{"member": "e⁻ + MoF5 → MoF4⁺ + F + 2 e⁻", "ωB97M-V": 13.51, "PBE0-D3(BJ)": 13.41, "r²SCAN-D4": 13.54, "B2GP-PLYP-D3(BJ)": 13.47, "CCSD(T)": 13.54}, {"member": "e⁻ + MoF4Cl → MoF3Cl⁺ + F + 2 e⁻", "ωB97M-V": 13.2, "PBE0-D3(BJ)": 13.07, "r²SCAN-D4": 13.22, "B2GP-PLYP-D3(BJ)": 13.12, "CCSD(T)": 13.21}, {"member": "e⁻ + MoF3Cl2 → MoF2Cl2⁺ + F + 2 e⁻", "ωB97M-V": 12.78, "PBE0-D3(BJ)": 12.65, "r²SCAN-D4": 12.81, "B2GP-PLYP-D3(BJ)": 12.66, "CCSD(T)": 12.76}, {"member": "e⁻ + MoF2Cl3 → MoFCl3⁺ + F + 2 e⁻", "ωB97M-V": 12.52, "PBE0-D3(BJ)": 12.38, "r²SCAN-D4": 12.55, "B2GP-PLYP-D3(BJ)": 12.35, "CCSD(T)": 12.48}, {"member": "e⁻ + MoFCl4 → MoCl4⁺ + F + 2 e⁻", "ωB97M-V": 12.18, "PBE0-D3(BJ)": 12.03, "r²SCAN-D4": 12.2, "B2GP-PLYP-D3(BJ)": 11.98, "CCSD(T)": 12.12}], "agreement": {"margin": 0.05, "all methods": {"on_each_member's_sign": {"agree": 5, "disagree": 0}, "on_each_pair's_order": {"agree": 10, "disagree": 0}}, "PBE0-D3(BJ) against ωB97M-V": {"on_each_member's_sign": {"agree": 5, "disagree": 0}, "on_each_pair's_order": {"agree": 10, "disagree": 0}, "mean_difference": -0.13, "mean_absolute_difference_as_percent_of_the_mean_size": 1.0, "mean_absolute_difference_in_changes_between_members_as_percent_of_their_mean_size": 3.3}, "r²SCAN-D4 against ωB97M-V": {"on_each_member's_sign": {"agree": 5, "disagree": 0}, "on_each_pair's_order": {"agree": 10, "disagree": 0}, "mean_difference": 0.026, "mean_absolute_difference_as_percent_of_the_mean_size": 0.2, "mean_absolute_difference_in_changes_between_members_as_percent_of_their_mean_size": 0.9}, "B2GP-PLYP-D3(BJ) against ωB97M-V": {"on_each_member's_sign": {"agree": 5, "disagree": 0}, "on_each_pair's_order": {"agree": 10, "disagree": 0}, "mean_difference": -0.122, "mean_absolute_difference_as_percent_of_the_mean_size": 1.0, "mean_absolute_difference_in_changes_between_members_as_percent_of_their_mean_size": 12.3}, "CCSD(T) against ωB97M-V": {"on_each_member's_sign": {"agree": 5, "disagree": 0}, "on_each_pair's_order": {"agree": 10, "disagree": 0}, "mean_difference": -0.016, "mean_absolute_difference_as_percent_of_the_mean_size": 0.2, "mean_absolute_difference_in_changes_between_members_as_percent_of_their_mean_size": 6.9}}}, {"quantity": "the threshold at 0 K of dissociative attachment, with the electron on what remains, in eV", "methods_and_checks": ["A threshold is the least energy that an electron has to bring for the parts at rest, with no barrier or resonance calculated, and a negative one means that the step gives out energy. Single points in PySCF, in a triple-zeta basis with diffuse functions (quadruple zeta for CCSD(T)), on ωB97X-D3(BJ) structures, with a shared spin–orbit shift and, unless the value is vertical, zero-point energy. A member may never have been made. Each ion has the lowest form that any start reached. Other isomers weren't searched for, and may lie lower. Thresholds of attachment aren't checked against measurements."], "members": [{"member": "e⁻ + MoF5 → MoF4⁻ + F", "note": "CCSD(T) is unsure, since its triples move it by 0.65 eV for this value.", "ωB97M-V": 1.5, "PBE0-D3(BJ)": 1.6, "r²SCAN-D4": 2.13, "B2GP-PLYP-D3(BJ)": 1.61, "CCSD(T)": 1.47}, {"member": "e⁻ + MoF4Cl → MoF3Cl⁻ + F", "note": "CCSD(T) is unsure, since its triples move it by 0.69 eV for this value.", "ωB97M-V": 1.28, "PBE0-D3(BJ)": 1.41, "r²SCAN-D4": 1.94, "B2GP-PLYP-D3(BJ)": 1.47, "CCSD(T)": 1.31}, {"member": "e⁻ + MoF3Cl2 → MoF2Cl2⁻ + F", "note": "CCSD(T) is unsure, since its triples move it by 0.79 eV for this value.", "ωB97M-V": 0.9, "PBE0-D3(BJ)": 1.1, "r²SCAN-D4": 1.65, "B2GP-PLYP-D3(BJ)": 1.19, "CCSD(T)": 1.04}, {"member": "e⁻ + MoF2Cl3 → MoFCl3⁻ + F", "note": "CCSD(T) is unsure, since its triples move it by 0.82 eV for this value.", "ωB97M-V": 0.65, "PBE0-D3(BJ)": 0.88, "r²SCAN-D4": 1.41, "B2GP-PLYP-D3(BJ)": 1.0, "CCSD(T)": 0.83}, {"member": "e⁻ + MoFCl4 → MoCl4⁻ + F", "note": "CCSD(T) is unsure, since its triples move it by 0.83 eV for this value.", "ωB97M-V": 0.28, "PBE0-D3(BJ)": 0.54, "r²SCAN-D4": 1.08, "B2GP-PLYP-D3(BJ)": 0.71, "CCSD(T)": 0.49}], "agreement": {"margin": 0.05, "all methods": {"on_each_member's_sign": {"agree": 5, "disagree": 0}, "on_each_pair's_order": {"agree": 10, "disagree": 0}}, "PBE0-D3(BJ) against ωB97M-V": {"on_each_member's_sign": {"agree": 5, "disagree": 0}, "on_each_pair's_order": {"agree": 10, "disagree": 0}, "mean_difference": 0.184, "mean_absolute_difference_as_percent_of_the_mean_size": 20.0, "mean_absolute_difference_in_changes_between_members_as_percent_of_their_mean_size": 13.7}, "r²SCAN-D4 against ωB97M-V": {"on_each_member's_sign": {"agree": 5, "disagree": 0}, "on_each_pair's_order": {"agree": 10, "disagree": 0}, "mean_difference": 0.72, "mean_absolute_difference_as_percent_of_the_mean_size": 78.1, "mean_absolute_difference_in_changes_between_members_as_percent_of_their_mean_size": 14.3}, "B2GP-PLYP-D3(BJ) against ωB97M-V": {"on_each_member's_sign": {"agree": 5, "disagree": 0}, "on_each_pair's_order": {"agree": 10, "disagree": 0}, "mean_difference": 0.274, "mean_absolute_difference_as_percent_of_the_mean_size": 29.7, "mean_absolute_difference_in_changes_between_members_as_percent_of_their_mean_size": 26.1}, "CCSD(T) against ωB97M-V": {"on_each_member's_sign": {"agree": 5, "disagree": 0}, "on_each_pair's_order": {"agree": 10, "disagree": 0}, "mean_difference": 0.106, "mean_absolute_difference_as_percent_of_the_mean_size": 12.8, "mean_absolute_difference_in_changes_between_members_as_percent_of_their_mean_size": 20.5}}}]}